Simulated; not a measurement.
{"formula": "FeV2Se4", "space_group": "Cm", "property": "piezoelectric response", "method": {"name": "r²SCAN+U (U = 2.5 eV on Fe and 1 eV on V), from the Berry phases and stresses of strained cells, the Born charges and the vibrations at Γ, at 0 K, with those charges from Berry phases, and with the electronic permittivity in HSE06, in its magnetic order", "program": "dft", "known_error": "In our tests of r²SCAN on three crystals like wurtzite, d₃₃ was 2 to 20% from the measured one, and a soft crystal's coefficients, or those whose electrons' and atoms' parts largely cancel, can be much further off; none of those tests was on a magnet or was in r²SCAN+U."}, "notes": ["Perturbation theory here doesn't take r²SCAN with spin, so the electronic permittivity, on which k² and g rest in part, is HSE06's. In our tests HSE06's electronic permittivity was 5% below the measured one in MnO, and 7 to 25% below PBEsol+U's in four oxides.", "The coefficients are the independent ones of one domain, in Voigt's notation, with x along a and y in the plane of a and b. e is for a held strain, and d for a free crystal. Both change sign in the inverted crystal.", "The remaining notes are on the crystal's structure and ground state.", "r²SCAN's large moments can open a gap in a chalcogenide or pnictide of Fe, Co or Ni that is really a metal, as FeSe is, though a real gap may also be over twice as wide.", "r²SCAN can choose the wrong magnetic order, or give one to a crystal that really has none."], "caution": "Some of these results are doubtful; see the notes after them.", "structure": {"cell": {"a": 13.192, "b": 3.611, "c": 6.336, "beta": 116.96}, "sites": [["Fe", "2a", 0, 0, 0], ["V", "2a", 0.2584, 0, 0.3253], ["V", "2a", 0.516, 0, 0.6212], ["Se", "2a", 0.1473, 0, 0.8687], ["Se", "2a", 0.3701, 0, 0.7665], ["Se", "2a", 0.6212, 0, 0.3417], ["Se", "2a", 0.8952, 0, 0.3003]], "relaxed_in": "r²SCAN", "starting_structure": "a calculated one from the Materials Project"}, "values": {"largest_longitudinal_e_C_per_m2": 0.62, "largest_longitudinal_d_pC_per_N": 7.2, "largest_shear_d_pC_per_N": 12.6, "size_of_hydrostatic_d_pC_per_N": 4.5, "largest_longitudinal_g_mV_m_per_N": 41.0, "largest_thickness_coupling_k2_percent": 2.0, "largest_shear_thickness_coupling_k2_percent": 3.7, "largest_clamped_film_e31f_C_per_m2": 0.53, "largest_harvesting_figure_GPa": 1.7, "e_C_per_m2": {"e11": -0.35, "e12": -0.1, "e13": -0.09, "e14": 0.14, "e15": -0.28, "e16": -0.34, "e21": -0.01, "e22": -0.15, "e23": 0.03, "e24": 0.13, "e25": 0.05, "e26": 0.01, "e31": -0.31, "e32": 0.01, "e33": -0.13, "e34": -0.02, "e35": 0.02, "e36": 0.05}, "d_pC_per_N": {"d11": -4.2, "d12": -0.2, "d13": 0.6, "d14": 2.5, "d15": -7.0, "d16": -9.2, "d21": 0.2, "d22": -1.9, "d23": 0.8, "d24": 3.1, "d25": 1.5, "d26": 0.4, "d31": -2.9, "d32": 1.3, "d33": -0.6, "d34": -0.1, "d35": 0.0, "d36": 1.0}}, "ground_state": {"method": "r²SCAN", "program": "dft", "energy_above_hull_meV_per_atom": 25, "magnetic_order": "ferrimagnetic"}, "notes_on_the_results": {"notes": ["In r²SCAN the gap is under 0.3 eV, so the crystal was relaxed again in r²SCAN+U, with a U of 2.5 eV on Fe and 1 eV on V. These results are for that crystal, and the structure that is given is the one from which it began. The new cell is 4.0% larger, with the space group P1, and its gap on the k-mesh is 0.35 eV. Any axes, sites and symmetries in these results are that group's.", "Elastic constants, with the atoms free and no field: C₁₁ = 114, C₁₂ = 35.1, C₁₃ = 42.8, C₂₂ = 110, C₂₃ = 46.9, C₃₃ = 124, C₄₄ = 43.9, C₅₅ = 41.0 and C₆₆ = 37.6 GPa, among others.", "The longitudinal e is largest in size along (x, y, z) = (0.90, 0.22, 0.37), at −0.62 C/m². Of that, −0.32 comes from the electrons with the atoms held, and −0.30 from the atoms' shifts, to which the vibration at 201 cm⁻¹ (43% Se, 37% Fe and 20% V, by kinetic energy) gives −0.25.", "A plate's most nearly longitudinal thickness vibration has a coupling k² of up to 2.0%, with the plate's normal along (x, y, z) = (0.91, 0.30, 0.29). Along it, the static permittivity with the cell held is 19.6, and the stiffness against stretching is 105 GPa. A shear thickness vibration's k² is up to 3.7%, with the normal along (x, y, z) = (−0.98, 0.00, 0.17). Its motion is along (x, y, z) = (0.24, 0.74, 0.63), with an e of 0.50 C/m² in size and a stiffness at zero field of 39.1 GPa. The static permittivity along that normal is 18.4.", "In a film that its substrate holds in the plane, the transverse coefficient e₃₁,f, which is the charge on its faces for a stretch in the plane, is up to 0.53 C/m² in size, with the film's normal along (x, y, z) = (−0.78, 0.54, 0.32). With that normal, e₃₁,f is +0.53 C/m² for a stretch along (x, y, z) = (0.62, 0.59, 0.51), against +0.14 for one across that. Of the +0.53, +0.02 comes from the electrons with the atoms held, and +0.51 from the atoms' shifts, to which the vibration at 201 cm⁻¹ (43% Se, 37% Fe and 20% V, by kinetic energy) gives +0.45. The harvesting figure e₃₁,f²/ε is up to 1.7 GPa, with the normal along (x, y, z) = (−0.76, 0.61, 0.23), where the film's relative permittivity is 18.8.", "In size, the largest longitudinal d is 7.2 pC/N, along (x, y, z) = (0.92, 0.26, 0.30). The largest voltage coefficient g of a plate with electrodes on its faces, which is d over the free crystal's permittivity, both along its normal, is 41.0 mV m/N, along (x, y, z) = (0.91, 0.38, 0.16). The largest shear coefficient of any cut is 12.6 pC/N in size, with the field along (x, y, z) = (−0.99, 0.13, 0.11), and the shear in a plane that contains the field. The hydrostatic coefficient, which is the polarisation that an equal pressure on all sides gives, is 4.5 pC/N in size.", "A run warned that its k-mesh is coarse for the Berry phase, since the states at two neighbouring points overlap by only 0.79. So e and the figures that follow from it may be off, by an amount that we haven't tested.", "A comparison in PBEsol, with a U of 3.5 eV on Fe and 2.4 eV on V, on the crystal relaxed again, gave no result. In PBEsol+U the crystal has no gap, so it screens a steady field completely. That relaxation, and any run in PBEsol with phonons or Berry phases, count in this record's times, but not in its values."]}, "run_times": {"this_property": ["r²SCAN+U single point, 17 runs (7 atoms, spin-polarised): from 14 s (45 k-points, light settings) to 35 s (72 k-points) on 4 vCPUs (AMD EPYC), summing to 6.2 min.", "r²SCAN+U single point, 2 runs (7 atoms, spin-polarised): 34 s (300 k-points) and 38 s (360 k-points) on 16 vCPUs (AMD EPYC).", "r²SCAN+U search for the lowest filling of the orbitals, 3 runs (7 atoms, spin-polarised, light settings): from 26 s (24 k-points) to 76 s (30 k-points) on 4 vCPUs (AMD EPYC), summing to 2.9 min.", "r²SCAN+U relaxation, 2 runs (7 atoms, spin-polarised): 18 s (144 k-points, 2 steps) and 66 s (288 k-points, 7 steps) on 16 vCPUs (AMD EPYC).", "r²SCAN+U single point with band energies, 3 runs (7 atoms, 300 k-points, spin-polarised): from 24 s (bands at 76 k-points) to 43 s (bands at 484 k-points) on 16 vCPUs (AMD EPYC), summing to 94 s.", "r²SCAN+U finite-difference Γ-point phonons with their ground state (7 atoms, 300 k-points, spin-polarised): 14 min on 16 vCPUs (AMD EPYC).", "r²SCAN+U single point with Berry-phase polarisation, 56 runs (7 atoms, spin-polarised): from 26 s (360 k-points) to 2.3 min (588 k-points) on 16 vCPUs, summing to 45 min.", "HSE06 single point (7 atoms, 60 k-points, spin-polarised): 5.8 min on 16 vCPUs (AMD EPYC).", "HSE06 DFPT permittivity and Born charges with their ground state (7 atoms, 60 k-points, 360-point k-mesh for the field's response in a reduced basis, 768-point k-mesh for the sum of the electric susceptibility, 16-point k-mesh for the exact exchange in that response, spin-polarised): 76 min on 32 vCPUs (AMD EPYC).", "PBEsol+U single point, 12 runs (7 atoms, spin-polarised): from 10 s (45 k-points, light settings) to 27 s (72 k-points) on 4 vCPUs (AMD EPYC), summing to 3.9 min.", "PBEsol+U single point (7 atoms, 672 k-points, spin-polarised): 56 s on 16 vCPUs (AMD EPYC).", "PBEsol+U search for the lowest filling of the orbitals, 2 runs (7 atoms, 24 k-points, spin-polarised, light settings): 15 to 21 s each on 4 vCPUs (AMD EPYC).", "PBEsol+U relaxation, 2 runs (7 atoms, spin-polarised): 27 s (300 k-points, 2 steps) and 30 s (144 k-points, 7 steps) on 16 vCPUs (AMD EPYC).", "PBEsol+U single point with band energies, 4 runs (7 atoms, 672 k-points, spin-polarised): from 38 s (bands at 23 k-points) to 79 s (bands at 844 k-points) on 16 vCPUs, summing to 3.6 min.", "Together these used 61 vCPU-hours."]}}